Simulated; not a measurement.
{"formula": "Cu5InSi", "space_group": "P4/mmm", "property": "Bader charges", "method": {"name": "r²SCAN, with Bader's analysis of the density", "program": "our DFT code", "known_error": "In our tests on over 100 crystals, our DFT code's and VASP's mean charges of an element differed by 0.01 e in the median, and by about 0.3 e at most, in perchlorates, where our DFT code's match a calculation with all the electrons."}, "notes": ["Sites are numbered by element in the order of the structure's list, and are given only where an element's atoms differ by 0.05 e or more.", "A Bader charge is not an oxidation state: in a salt it's usually smaller, and in an alloy it also counts how the atoms share the space.", "Our own script averages the atoms' charges, and gives any maximum of the density on a bond between two like atoms of a non-metal or metalloid to those atoms.", "Electrons between the atoms, as in an electride, count as an atom's unless the density has a maximum there."], "values": {"mean_charges_e": {"Cu": -0.09, "In": 0.3, "Si": 0.15}, "charges_of_unlike_sites_e": {"Cu1": -0.03, "Cu2": -0.1}, "mean_basin_volumes_Å3": {"Cu": 13.2, "In": 16.8, "Si": 13.3}}, "structure": {"cell": {"a": 3.945, "c": 6.192}, "sites": [["Cu", "1a", 0, 0, 0], ["Cu", "4i", 0, 0.5, 0.2919], ["In", "1c", 0.5, 0.5, 0], ["Si", "1b", 0, 0, 0.5]], "relaxed_in": "r²SCAN", "starting_structure": "a calculated one from the Alexandria database"}, "ground_state": {"method": "r²SCAN", "program": "our DFT code", "energy_above_hull_meV_per_atom": 95, "magnetic_order": "none"}, "run_times": {"this_property": ["Our DFT code, r²SCAN single point with Bader charges (7 atoms, 968 k-points): 33 s on 4 vCPUs (Intel Xeon)."]}}